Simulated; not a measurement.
{"step": "CNH2* → NH2* + C*", "face": "CoAl(110)", "about": "Part of a network of reactions for the thermal atomic layer deposition of CoAl on itself. The slab was cut from the crystal at rev-vdW-DF2's lattice (a = 2.839 Å), and is 6.2 Å thick, with its lowest 50% of atoms held and Al and Co outermost. It's the face that NiAl and RhAl have lowest in rev-vdW-DF2, and its surface energy is 5% above that of CoAl's own lowest, (210), at the middle of the film's range of chemical potentials. In rev-vdW-DF2's tests of this slab with Cl, CO and an adatom, a finer k-mesh than the energies' moved an energy of adsorption by up to 0.02 eV (0.8%), a wider cell (where the site was the same) by 0.006 eV (0.3%), and more held layers by 0.04 eV (1.9%), where the percentages are of those energies' mean size. The clean slab has no moment in rev-vdW-DF2, but r²SCAN+rVV10 has a magnetic state that is 41 meV an atom lower, which isn't used.", "method": "Plane-wave PAW DFT in our DFT code. rev-vdW-DF2 made the structures and vibrations, from starts that learned potentials proposed, and r²SCAN+rVV10, optB88-vdW and RPBE are single points on those structures. optB88-vdW is close kin to rev-vdW-DF2, so their agreement shows little, and RPBE has no dispersion, so it binds large fragments too weakly. A star marks what is adsorbed. Each fragment is alone in its cell on a clean face, where a film that grows is crowded and rough. Energies are electronic, with no zero-point energy unless they say so. The slab is Al32Co32, with its lowest 32 atoms held, in a cell of 0.91 nm² by 22.5 Å, with a dipole correction. Its k-mesh is 2×2 shifted for structures and 3×3 shifted for energies, which are extrapolated from a Gaussian smearing of 0.2 eV. Each energy had a search for lower electronic states. rev-vdW-DF2's also tested for a magnet, and the other methods have spin only where it found one. Wavenumbers are with the slab held still, so by the reduced mass the stretch of a bond to one of its atoms is too low, by up to about half where that atom is much the lighter. Reactants and products are each at their lowest found, and apart, from runs that aren't among those timed here. Atoms count as bonded within 1.22 times the sum of their covalent radii plus 0.1 Å, and hollows of different stacking aren't told apart.", "search": "The learned potential PET-MAD began 18 scans and 40 guesses with the bonds half made, and refined the lowest, which it also tried at 24 other places. Another learned potential climbed from 32 copies of the lowest tops. DFT tried 2 of the lowest paths, and a lower one may exist. Moves between sites and conformers are taken to be faster than the step. One calculator jumped between all these structures, which is the likely cause of any warning on its trajectory's energy.", "known_errors": ["Against 15 barriers of small molecules on Ru, Rh, Ir and NiAl, derived from measurements (three are those of functionals that match molecular beams, one of them RPBE), the mean absolute error was 0.41 eV (46% of the mean size) in rev-vdW-DF2, 0.50 (55%) in r²SCAN+rVV10, 0.35 (39%) in optB88-vdW and 0.16 (18%) in RPBE. On average rev-vdW-DF2 put the 7 from the gas 0.56 eV (77%) too low, the 5 splittings on the surface 0.29 eV (31%) too low and the 3 recombinations 0.28 eV (22%) too high. In rev-vdW-DF2, 29 differences between them of over 0.2 eV (0.87 on average) were 58% off, and 86% had the right sign. So rev-vdW-DF2 missed our pass mark (0.2 eV and 25%, with differences under 50% off and 85% right in sign). RPBE met it. Trends between faces are barely tested. No measured case had a halogen, a precursor or a large ligand, or was on Mo or a silicide.", "A random 162 steps were searched again on PET-MAD alone, about three times as hard and from another seed. In rev-vdW-DF2 its top was over 0.1 eV lower (about 14% of a typical barrier) in 24, and that much higher in 11. Only 10 of the lower ones were converged saddles that lead to the products, and those were at most 0.5 eV lower.", "As a test of the program alone, VASP made r²SCAN+rVV10 single points on the same structures for 1099 steps of smaller fragments without spin. Its barriers differed from our DFT code's by a mean 0.004 eV (0.6% of their mean size), and by at most 0.03."], "outcome": "The top is a saddle that was converged on DFT's forces, with a negative curvature along its mode. DFT relaxations from its two sides gave the structures before and after it. Those could stop at 0.05 eV/Å, so either may be a shelf and no true minimum.", "top_above_the_reactants_eV": {"rev-vdW-DF2": 1.55, "r²SCAN+rVV10": 1.69, "optB88-vdW": 1.44, "RPBE": 1.59, "range": "0.25 eV, 16% of their mean size (0.25 eV without RPBE)"}, "reaction_energy_eV": {"rev-vdW-DF2": 0.24, "r²SCAN+rVV10": 0.09, "optB88-vdW": 0.18, "RPBE": 0.58, "range": "0.49 eV, 180% of their mean size (0.15 eV without RPBE)", "signs": "agree"}, "rates": {"about": "By transition-state theory, at kT/h over the highest in free energy of the top and the two sides, with no tunnelling, diffusion or count of equivalent paths. Where two fragments meet, a constant is per site, and is to be multiplied by both coverages. The adsorbate's atoms vibrate harmonically on a rigid slab, with imaginary modes and those under 50 cm⁻¹ raised to that, which understates the entropy of what is loosely bound.", "°C": [200, 300, 400], "forward": {"rev-vdW-DF2_zero_point_change_to_the_top_eV": -0.08, "rev-vdW-DF2_prefactor_over_the_top_at_300_°C_per_s": "5.6e+12", "log10_rate_constant_per_s": {"rev-vdW-DF2": [-2.9, -0.1, 1.8], "r²SCAN+rVV10": [-4.5, -1.4, 0.7], "optB88-vdW": [-1.8, 0.8, 2.6], "RPBE": [-3.4, -0.5, 1.5], "range": [2.7, 2.2, 1.9], "range_without_RPBE": [2.7, 2.2, 1.9]}}, "backward": {"rev-vdW-DF2_zero_point_change_to_the_top_eV": -0.07, "rev-vdW-DF2_prefactor_over_the_top_at_300_°C_per_s": "2.2e+13", "log10_rate_constant_per_s": {"rev-vdW-DF2": [0.1, 2.5, 4.2], "r²SCAN+rVV10": [-3.1, -0.1, 2.0], "optB88-vdW": [0.6, 2.9, 4.5], "RPBE": [3.3, 5.1, 6.4], "range": [6.4, 5.2, 4.4], "range_without_RPBE": [3.7, 3.0, 2.5]}}}, "in_rev-vdW-DF2": {"apart": {"CNH2*": "C to 2 Al and 2 Co", "C*": "C to 3 Al and 2 Co", "NH2*": "N to 1 Al and 1 Co"}, "along_the_path": {"before": {"eV_against_the_top_on_the_structures_mesh": -1.54, "parting_C1–N2_Å": 1.34, "bonded": "C to 2 Al and 2 Co"}, "top": {"eV_against_the_top_on_the_structures_mesh": 0.0, "parting_C1–N2_Å": 2.27, "bonded": "C to 2 Al and 2 Co; N to 1 Al"}, "after": {"eV_against_the_top_on_the_structures_mesh": -1.17, "parting_C1–N2_Å": 3.29, "bonded": "C to 2 Al and 2 Co; N to 1 Al and 1 Co"}}, "at_the_top": {"bonds_to_the_slab_Å": {"C1–Co(s)": [1.75, 1.75], "C1–Al(s)": [2.24, 2.25], "N2–Al(s)": [1.88]}, "own_bonds_Å": {"N2–H3": 1.02, "N2–H4": 1.02}, "bader_charge_e": -1.5, "bader_charges_e": {"C1": -0.96, "N2": -1.26, "H3": 0.36, "H4": 0.36}, "work_function_eV": {"clean": 5.0, "with_it": 4.63}, "d_band_centre_of_the_bonded_atoms_when_clean_eV": -0.72, "largest_move_of_a_slab_atom_Å": 0.5, "wavenumbers_cm-1": "186i 110 290 308 441 505 581 604 627 1494 3402 3507", "structure_Å": "C1 0.00 0.00 0.93; N2 1.47 -1.04 2.30; H3 0.96 -1.70 2.89; H4 1.93 -0.33 2.88; Al(s) -1.69 1.19 0.04; Al(s) 1.79 -1.27 0.47; Co(s) 0.82 1.10 -0.16; Co(s) -0.76 -1.14 -0.16"}}, "run_times": ["a search for a fragment's poses with the learned potential PET-MAD (68 atoms): 161 s on 16 vCPUs (AMD EPYC).", "a search for a step's saddles with the learned potential PET-MAD (68 atoms): 1,159 s on 16 vCPUs (AMD EPYC).", "rev-vdW-DF2 search for a saddle and its ends in our DFT code, with the learned potential PET-MAD choosing the steps, 2 runs (68 atoms): 486 to 506 s each on 16 vCPUs (AMD EPYC).", "rev-vdW-DF2 relaxation of a slab in our DFT code (64 atoms): 17 s on 16 vCPUs (AMD EPYC).", "rev-vdW-DF2 single point on a slab in our DFT code, with a search for lower electronic states, 3 runs (64 to 68 atoms): 11 to 345 s each on 16 vCPUs (AMD EPYC).", "r²SCAN+rVV10 single point on a slab in our DFT code, with a search for lower electronic states, 2 runs (64 to 68 atoms): 62 to 161 s each on 16 vCPUs (AMD EPYC).", "optB88-vdW single point on a slab in our DFT code, with a search for lower electronic states, 2 runs (64 to 68 atoms): 23 to 41 s each on 16 vCPUs (AMD EPYC).", "RPBE single point on a slab in our DFT code, with a search for lower electronic states, 2 runs (64 to 68 atoms): 15 to 32 s each on 16 vCPUs (AMD EPYC).", "searches for saddles and their ends with a learned potential, and not DFT (68 atoms): 19 s on one shared H100.", "rev-vdW-DF2 force constants of an adsorbate by finite differences in our DFT code (68 atoms): 349 s on 16 vCPUs (AMD EPYC)."]}